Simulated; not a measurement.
{"series": "A film of a tetragonal (P4mm) perovskite-type crystal (001), 17 cation planes thick, ending in BO₂, at the polar bulk's lattice, between V(001) electrodes", "what_changes": "the film", "about": "These values are gathered from the members' own records, and the series may have further members that aren't given here. A pair of members is compared in the methods that have both. The methods disagree on it if two put it in opposite orders, each by more than any stated margin, and it's otherwise too close to tell if one is within that margin. Signs are counted likewise. A percentage is null where the mean size is within the margin. Agreement between methods doesn't show that they're right.", "quantities": [{"quantity": "the electron barrier at the top electrode, with the polarisation pointing towards it, with HSE06's band edges, in eV", "methods_and_checks": ["Each is a shorted, periodic stack at 0 K, relaxed in r²SCAN+rVV10 in VASP from one domain, with interfaces that the learned potential PET-MAD proposed. The other methods are single points on that structure. The electrodes are strained onto the film, by amounts and in cells that can differ between members. An alloy is one ordered arrangement. A stack with an electrode of pure Fe, Co or Ni has collinear spin, and any other has no spin, even if it's magnetic. A barrier is the distance from the Fermi level to the film's band edge, extrapolated to its outermost cations along the straight line of the electrostatic potential at its middle's atoms, whose slope is the field. In a polar (001) fluorite that line is fitted with a tail from each face, which falls to 31% a plane, so its field is the one that the middle would have without the faces' distortions. The values with HSE06's edges are r²SCAN+rVV10's, moved by HSE06's shift of the edge in the film's bulk, so for one bulk their changes are r²SCAN+rVV10's own. These ideal interfaces miss our marks against measured ones, which are rough, oxidised and full of defects. Our 52 barriers with HSE06's edges are a mean of 0.6 eV (28%) off, counting three that we couldn't calculate as wholly wrong, and their changes between electrodes 0.47 eV (94%), with 71% of signs right. In GaN the Fermi level always came out too near the valence band, by up to 1.2 eV. In our own tests, HSE06 in the whole stack differed from its edges alone by a mean of 0.15 eV, and by up to 0.7 (25%). An electrode twice as thick moved two stacks' barriers by up to 0.07 eV (3%), and Quantum ESPRESSO matched VASP's PBEsol barriers to a mean of 0.01 eV (under 1%). Faces of nearly the same energy can have very different barriers, and the search can miss a lower one. Between HfO₂, Hf₀.₅Zr₀.₅O₂ and ZrO₂ on one electrode, beyond the usual shift between those films, 30% of the barriers differed by over 0.25 eV (14% of their mean), and the worst by 2.5 eV, which can reverse the change on switching. So such a difference may come from the face that was found, and not from the film or electrode."]}, {"quantity": "the electron barrier at the top electrode, with the polarisation pointing towards it, in eV", "methods_and_checks": ["Each is a shorted, periodic stack at 0 K, relaxed in r²SCAN+rVV10 in VASP from one domain, with interfaces that the learned potential PET-MAD proposed. The other methods are single points on that structure. The electrodes are strained onto the film, by amounts and in cells that can differ between members. An alloy is one ordered arrangement. A stack with an electrode of pure Fe, Co or Ni has collinear spin, and any other has no spin, even if it's magnetic. A barrier is the distance from the Fermi level to the film's band edge, extrapolated to its outermost cations along the straight line of the electrostatic potential at its middle's atoms, whose slope is the field. In a polar (001) fluorite that line is fitted with a tail from each face, which falls to 31% a plane, so its field is the one that the middle would have without the faces' distortions. These ideal interfaces miss our marks against measured ones, which are rough, oxidised and full of defects. Our 52 barriers with HSE06's edges are a mean of 0.6 eV (28%) off, counting three that we couldn't calculate as wholly wrong, and their changes between electrodes 0.47 eV (94%), with 71% of signs right. In GaN the Fermi level always came out too near the valence band, by up to 1.2 eV. In our own tests, HSE06 in the whole stack differed from its edges alone by a mean of 0.15 eV, and by up to 0.7 (25%). An electrode twice as thick moved two stacks' barriers by up to 0.07 eV (3%), and Quantum ESPRESSO matched VASP's PBEsol barriers to a mean of 0.01 eV (under 1%). Faces of nearly the same energy can have very different barriers, and the search can miss a lower one. Between HfO₂, Hf₀.₅Zr₀.₅O₂ and ZrO₂ on one electrode, beyond the usual shift between those films, 30% of the barriers differed by over 0.25 eV (14% of their mean), and the worst by 2.5 eV, which can reverse the change on switching. So such a difference may come from the face that was found, and not from the film or electrode."], "members": [{"member": "BaTiO₃", "note": "Its cell has 16 Å², with an electrode strained by up to 6%. It has doubts on the k-mesh and a barrier that electrons in the film probably pin. ", "r²SCAN+rVV10": -0.2, "PBEsol": -0.22, "LDA": -0.22}, {"member": "KNbO₃", "note": "Its cell has 16 Å², with an electrode strained by up to 6%. It has doubts on the k-mesh and spin. ", "LDA": -0.35}, {"member": "PbTiO₃", "note": "Its cell has 15 Å², with an electrode strained by up to 8%. It has doubts on the k-mesh and spin. ", "r²SCAN+rVV10": -0.31, "PBEsol": -0.35, "LDA": -0.36}, {"member": "PbZr₀.₅Ti₀.₅O₃", "note": "Its cell has 32 Å², with an electrode strained by up to 5%. It has no rotation axis, so its faces can slide as they relax. It has doubts on the k-mesh and a barrier that electrons in the film probably pin. ", "r²SCAN+rVV10": -0.16, "PBEsol": -0.18, "LDA": -0.18, "RPBE": -0.17}]}, {"quantity": "the electron barrier at the top electrode, with the polarisation pointing away from it, with HSE06's band edges, in eV", "methods_and_checks": ["Each is a shorted, periodic stack at 0 K, relaxed in r²SCAN+rVV10 in VASP from one domain, with interfaces that the learned potential PET-MAD proposed. The other methods are single points on that structure. The electrodes are strained onto the film, by amounts and in cells that can differ between members. An alloy is one ordered arrangement. A stack with an electrode of pure Fe, Co or Ni has collinear spin, and any other has no spin, even if it's magnetic. A barrier is the distance from the Fermi level to the film's band edge, extrapolated to its outermost cations along the straight line of the electrostatic potential at its middle's atoms, whose slope is the field. In a polar (001) fluorite that line is fitted with a tail from each face, which falls to 31% a plane, so its field is the one that the middle would have without the faces' distortions. The values with HSE06's edges are r²SCAN+rVV10's, moved by HSE06's shift of the edge in the film's bulk, so for one bulk their changes are r²SCAN+rVV10's own. These ideal interfaces miss our marks against measured ones, which are rough, oxidised and full of defects. Our 52 barriers with HSE06's edges are a mean of 0.6 eV (28%) off, counting three that we couldn't calculate as wholly wrong, and their changes between electrodes 0.47 eV (94%), with 71% of signs right. In GaN the Fermi level always came out too near the valence band, by up to 1.2 eV. In our own tests, HSE06 in the whole stack differed from its edges alone by a mean of 0.15 eV, and by up to 0.7 (25%). An electrode twice as thick moved two stacks' barriers by up to 0.07 eV (3%), and Quantum ESPRESSO matched VASP's PBEsol barriers to a mean of 0.01 eV (under 1%). Faces of nearly the same energy can have very different barriers, and the search can miss a lower one. Between HfO₂, Hf₀.₅Zr₀.₅O₂ and ZrO₂ on one electrode, beyond the usual shift between those films, 30% of the barriers differed by over 0.25 eV (14% of their mean), and the worst by 2.5 eV, which can reverse the change on switching. So such a difference may come from the face that was found, and not from the film or electrode."]}, {"quantity": "the electron barrier at the top electrode, with the polarisation pointing away from it, in eV", "methods_and_checks": ["Each is a shorted, periodic stack at 0 K, relaxed in r²SCAN+rVV10 in VASP from one domain, with interfaces that the learned potential PET-MAD proposed. The other methods are single points on that structure. The electrodes are strained onto the film, by amounts and in cells that can differ between members. An alloy is one ordered arrangement. A stack with an electrode of pure Fe, Co or Ni has collinear spin, and any other has no spin, even if it's magnetic. A barrier is the distance from the Fermi level to the film's band edge, extrapolated to its outermost cations along the straight line of the electrostatic potential at its middle's atoms, whose slope is the field. In a polar (001) fluorite that line is fitted with a tail from each face, which falls to 31% a plane, so its field is the one that the middle would have without the faces' distortions. These ideal interfaces miss our marks against measured ones, which are rough, oxidised and full of defects. Our 52 barriers with HSE06's edges are a mean of 0.6 eV (28%) off, counting three that we couldn't calculate as wholly wrong, and their changes between electrodes 0.47 eV (94%), with 71% of signs right. In GaN the Fermi level always came out too near the valence band, by up to 1.2 eV. In our own tests, HSE06 in the whole stack differed from its edges alone by a mean of 0.15 eV, and by up to 0.7 (25%). An electrode twice as thick moved two stacks' barriers by up to 0.07 eV (3%), and Quantum ESPRESSO matched VASP's PBEsol barriers to a mean of 0.01 eV (under 1%). Faces of nearly the same energy can have very different barriers, and the search can miss a lower one. Between HfO₂, Hf₀.₅Zr₀.₅O₂ and ZrO₂ on one electrode, beyond the usual shift between those films, 30% of the barriers differed by over 0.25 eV (14% of their mean), and the worst by 2.5 eV, which can reverse the change on switching. So such a difference may come from the face that was found, and not from the film or electrode."]}, {"quantity": "the upward polarisation in the film's middle, as a share of the bulk's at the same strain, after relaxing from the upward state", "methods_and_checks": ["Each is a shorted, periodic stack at 0 K, relaxed in r²SCAN+rVV10 in VASP from one domain, with interfaces that the learned potential PET-MAD proposed. The other methods are single points on that structure. The electrodes are strained onto the film, by amounts and in cells that can differ between members. An alloy is one ordered arrangement. A stack with an electrode of pure Fe, Co or Ni has collinear spin, and any other has no spin, even if it's magnetic. The barriers' changes on switching also miss our mark. Eight are a mean of 0.7 eV (130%) from measured ones, which is worse than guessing no change. SrRuO₃'s screening length on BaTiO₃ is 2.1 and 3.4 times two measured ones. An electrode twice as thick moved two stacks' changes by 0.05 eV (14 and 10%). Faces of nearly the same energy can have very different barriers, and the search can miss a lower one. Between HfO₂, Hf₀.₅Zr₀.₅O₂ and ZrO₂ on one electrode, beyond the usual shift between those films, 30% of the barriers differed by over 0.25 eV (14% of their mean), and the worst by 2.5 eV, which can reverse the change on switching. So such a difference may come from the face that was found, and not from the film or electrode."], "members": [{"member": "BaTiO₃", "note": "Its cell has 16 Å², with an electrode strained by up to 6%. It has doubts on the k-mesh and a barrier that electrons in the film probably pin. ", "r²SCAN+rVV10": 0.93}, {"member": "KNbO₃", "note": "Its cell has 16 Å², with an electrode strained by up to 6%. It has doubts on the k-mesh and spin. ", "r²SCAN+rVV10": 0.76}, {"member": "PbTiO₃", "note": "Its cell has 15 Å², with an electrode strained by up to 8%. It has doubts on the k-mesh and spin. ", "r²SCAN+rVV10": 0.95}, {"member": "PbZr₀.₅Ti₀.₅O₃", "note": "Its cell has 32 Å², with an electrode strained by up to 5%. It has no rotation axis, so its faces can slide as they relax. It has doubts on the k-mesh and a barrier that electrons in the film probably pin. "}]}, {"quantity": "the top electrode's electron barrier with the polarisation pointing away from it, less that with it pointing towards it, in eV", "methods_and_checks": ["Each is a shorted, periodic stack at 0 K, relaxed in r²SCAN+rVV10 in VASP from one domain, with interfaces that the learned potential PET-MAD proposed. The other methods are single points on that structure. The electrodes are strained onto the film, by amounts and in cells that can differ between members. An alloy is one ordered arrangement. A stack with an electrode of pure Fe, Co or Ni has collinear spin, and any other has no spin, even if it's magnetic. A barrier is the distance from the Fermi level to the film's band edge, extrapolated to its outermost cations along the straight line of the electrostatic potential at its middle's atoms, whose slope is the field. In a polar (001) fluorite that line is fitted with a tail from each face, which falls to 31% a plane, so its field is the one that the middle would have without the faces' distortions. A cubic electrode on a perovskite starts from one registry in both polarities, and otherwise each polarity has its own lowest interfaces. A change in their bonding can outweigh the imperfect screening, and reverse the sign. The barriers' changes on switching also miss our mark. Eight are a mean of 0.7 eV (130%) from measured ones, which is worse than guessing no change. SrRuO₃'s screening length on BaTiO₃ is 2.1 and 3.4 times two measured ones. An electrode twice as thick moved two stacks' changes by 0.05 eV (14 and 10%). Faces of nearly the same energy can have very different barriers, and the search can miss a lower one. Between HfO₂, Hf₀.₅Zr₀.₅O₂ and ZrO₂ on one electrode, beyond the usual shift between those films, 30% of the barriers differed by over 0.25 eV (14% of their mean), and the worst by 2.5 eV, which can reverse the change on switching. So such a difference may come from the face that was found, and not from the film or electrode."]}, {"quantity": "the top electrode's effective screening length, in Å", "methods_and_checks": ["Each is a shorted, periodic stack at 0 K, relaxed in r²SCAN+rVV10 in VASP from one domain, with interfaces that the learned potential PET-MAD proposed. The other methods are single points on that structure. The electrodes are strained onto the film, by amounts and in cells that can differ between members. An alloy is one ordered arrangement. A stack with an electrode of pure Fe, Co or Ni has collinear spin, and any other has no spin, even if it's magnetic. A barrier is the distance from the Fermi level to the film's band edge, extrapolated to its outermost cations along the straight line of the electrostatic potential at its middle's atoms, whose slope is the field. In a polar (001) fluorite that line is fitted with a tail from each face, which falls to 31% a plane, so its field is the one that the middle would have without the faces' distortions. The effective screening length is ε₀ times the barrier's change on switching, over the displacement field's. A cubic electrode on a perovskite starts from one registry in both polarities, and otherwise each polarity has its own lowest interfaces. A change in their bonding can outweigh the imperfect screening, and reverse the sign. The barriers' changes on switching also miss our mark. Eight are a mean of 0.7 eV (130%) from measured ones, which is worse than guessing no change. SrRuO₃'s screening length on BaTiO₃ is 2.1 and 3.4 times two measured ones. An electrode twice as thick moved two stacks' changes by 0.05 eV (14 and 10%). Faces of nearly the same energy can have very different barriers, and the search can miss a lower one. Between HfO₂, Hf₀.₅Zr₀.₅O₂ and ZrO₂ on one electrode, beyond the usual shift between those films, 30% of the barriers differed by over 0.25 eV (14% of their mean), and the worst by 2.5 eV, which can reverse the change on switching. So such a difference may come from the face that was found, and not from the film or electrode."]}, {"quantity": "the field along the polarisation, in MV/cm", "methods_and_checks": ["Each is a shorted, periodic stack at 0 K, relaxed in r²SCAN+rVV10 in VASP from one domain, with interfaces that the learned potential PET-MAD proposed. The other methods are single points on that structure. The electrodes are strained onto the film, by amounts and in cells that can differ between members. An alloy is one ordered arrangement. A stack with an electrode of pure Fe, Co or Ni has collinear spin, and any other has no spin, even if it's magnetic. A barrier is the distance from the Fermi level to the film's band edge, extrapolated to its outermost cations along the straight line of the electrostatic potential at its middle's atoms, whose slope is the field. In a polar (001) fluorite that line is fitted with a tail from each face, which falls to 31% a plane, so its field is the one that the middle would have without the faces' distortions. A cubic electrode on a perovskite starts from one registry in both polarities, and otherwise each polarity has its own lowest interfaces. A change in their bonding can outweigh the imperfect screening, and reverse the sign. The barriers' changes on switching also miss our mark. Eight are a mean of 0.7 eV (130%) from measured ones, which is worse than guessing no change. SrRuO₃'s screening length on BaTiO₃ is 2.1 and 3.4 times two measured ones. An electrode twice as thick moved two stacks' changes by 0.05 eV (14 and 10%). Faces of nearly the same energy can have very different barriers, and the search can miss a lower one. Between HfO₂, Hf₀.₅Zr₀.₅O₂ and ZrO₂ on one electrode, beyond the usual shift between those films, 30% of the barriers differed by over 0.25 eV (14% of their mean), and the worst by 2.5 eV, which can reverse the change on switching. So such a difference may come from the face that was found, and not from the film or electrode."]}]}